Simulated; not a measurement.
{"formula": "ScAlTe3", "space_group": "Ama2", "property": "Bader charges", "method": {"name": "r²SCAN+rVV10, with Bader's analysis of the density", "program": "our DFT code", "known_error": "In our tests on over 100 crystals, our DFT code's and VASP's mean charges of an element differed by 0.01 e in the median, and by about 0.3 e at most, in perchlorates, where our DFT code's match a calculation with all the electrons."}, "notes": ["Sites are numbered by element in the order of the structure's list, and are given only where an element's atoms differ by 0.05 e or more.", "A Bader charge is not an oxidation state: in a salt it's usually smaller, and in an alloy it also counts how the atoms share the space.", "Our own script averages the atoms' charges, and gives any maximum of the density on a bond between two like atoms of a non-metal or metalloid to those atoms.", "The values leave out spin–orbit coupling.", "The remaining notes are on the crystal's structure and ground state.", "Without spin–orbit coupling, a narrow gap in r²SCAN+rVV10 of a compound of Sb, Te, Hg or Tl can be too wide as well as too narrow.", "With spin–orbit coupling a gap in r²SCAN+rVV10 is usually too narrow, so it needn't be nearer the real one than the gap without."], "values": {"mean_charges_e": {"Sc": 1.7, "Al": 1.98, "Te": -1.23}, "charges_of_unlike_sites_e": {"Te1": -1.24, "Te2": -1.27, "Te3": -1.18}, "mean_basin_volumes_Å3": {"Sc": 11.9, "Al": 8.5, "Te": 46.8}}, "structure": {"cell": {"a": 4.152, "b": 23.335, "c": 6.892}, "sites": [["Sc", "4b", 0.25, 0.1709, 0], ["Al", "4b", 0.25, 0.3725, 0.0813], ["Te", "4b", 0.25, 0.0732, 0.7312], ["Te", "4b", 0.25, 0.2722, 0.2595], ["Te", "4b", 0.25, 0.3878, 0.7106]], "relaxed_in": "r²SCAN+rVV10", "starting_structure": "a calculated one from the Alexandria database"}, "ground_state": {"method": "r²SCAN+rVV10", "program": "our DFT code", "energy_above_hull_meV_per_atom": 18, "magnetic_order": "none"}, "notes_on_the_results": {"notes": ["The basins leave out 4% of the cell, where the density is under 0.001 electrons per bohr³."]}, "run_times": {"this_property": ["Our DFT code, r²SCAN+rVV10 single point with Bader charges (10 atoms, 112 k-points): 43 s on 4 vCPUs (AMD EPYC)."]}}